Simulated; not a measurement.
{"material": "amorphous Hf₀.₉La₀.₁O₁.₉₅ on GaN", "family": "amorphous insulators on GaN and silicon carbide", "design": {"channel": "GaN", "host": "Hf", "guest": "La", "share": 0.1, "nitrogen": 0}, "what": "one periodic stack of amorphous Hf₀.₉La₀.₁O₁.₉₅ and GaN(0001), with two interfaces", "formula": "Ga120Hf32La4H18N120O79", "method": "Quenched from the melt with the learned potential PET-MAD, and partly relaxed in r²SCAN with the channel's inner planes held. The barriers use this stack's line-up, HSE06 edges for the channel, and dielectric-dependent PBE0 edges for the vibrating glass. The channel is two mirrored halves, whose backs are capped with hydrogen and face each other across a gap.", "check_against_measurements": {"summary": "Barriers for holes were compared with 18 photoemission values from three groups, mostly of simple oxides on GaN. A change of insulator within one group's values was 0.63 eV off, against 1.03 eV for predicting no change, but among the metal oxides alone it was hardly better than predicting no change. Barriers for electrons failed the same check (1.6 eV off, no better than no change), and oxynitrides, the interface's own dipole and the other properties are unchecked.", "properties": {"barrier for holes": {"bar": "missed, with an error in a change of 0.63 eV, where 0.5 was allowed and predicting no change gives 1.03", "least_change_taken_as_resolved": "0.65 eV"}}, "failed": {"barrier for electrons": "an error in a change of 1.63 eV, against a bar of 0.50 and 1.60 for predicting no change"}}, "known_limit": "Against 12 measured cases on GaN and SiC, ten of this method's conduction edges were within about 0.8 eV, as often high as low. MgO's was about 3 eV too low, and that of an oxide of Al and Ti 1.5 eV too high. So a change in the barrier for electrons between insulators was no better than predicting none.", "caveats": ["By our own rule, a cell is partly crystallised if its cations' strongest Bragg peak is over half a perfect crystal's. Glassy ones have 0.15 to 0.4 of it, and some lie between.", "The hybrid's gaps of these glasses can miss those of real films by about 2 eV either way. Silica's is 9.9 eV against a measured 8.9 (Afanas'ev and Stesmans, 2000), and MgO's barriers on GaN are 2.3 eV for holes and 0.1 for electrons, against a measured 1.2 and 2.8 (Supardan and colleagues, 2019)."], "against_photoemission": "This very pair wasn't compared. In the check's HfO₂ on GaN, the barrier for holes is 0.31 eV above the median of 2 series of measurements (whose values span 1.3 eV). This design may miss by another amount.", "quench_ps": 13.8, "partly_crystallised": false, "strongest_bragg_peak_of_the_cations": 0.24, "barriers_ev": {"electrons": 1.599, "holes": 1.324}, "r2scan_gap_at_one_k_point_ev": 2.417, "largest_force_left_ev_angstrom": 0.115, "structure_from_learned_potential": {"lattice_angstrom": [[9.567, 5.524, 0.0], [-9.567, 5.524, 0.0], [0.0, 0.0, 44.554]], "sites_fractional": [["Ga", 0.9965, 0.5022, 0.6289], ["Ga", 0.1659, 0.8335, 0.6294], ["Ga", 0.9992, 0.0005, 0.6304], ["Ga", 0.1636, 0.3332, 0.6303], ["Ga", 0.3229, 0.6626, 0.6297], ["Ga", 0.3281, 0.1643, 0.6312], ["Ga", 0.4931, 0.5032, 0.6314], ["Ga", 0.6654, 0.8344, 0.6279], ["Ga", 0.4996, 0.9991, 0.63], ["Ga", 0.6572, 0.3326, 0.6263], ["Ga", 0.8268, 0.6643, 0.6293], ["Ga", 0.8324, 0.1694, 0.6284], ["N", 0.1612, 0.6675, 0.6143], ["N", 0.3321, 0.0001, 0.6155], ["N", 0.1639, 0.1657, 0.616], ["N", 0.3293, 0.5005, 0.615], ["N", 0.4945, 0.8296, 0.6162], ["N", 0.4893, 0.3346, 0.6156], ["N", 0.6614, 0.6647, 0.6152], ["N", 0.8333, 0.0005, 0.6146], ["N", 0.6646, 0.1678, 0.6146], ["N", 0.8282, 0.4989, 0.6147], ["N", 0.9961, 0.8315, 0.6164], ["N", 0.9997, 0.3375, 0.6155], ["Ga", 0.1662, 0.6669, 0.5711], ["Ga", 0.3334, 0.0003, 0.5717], ["Ga", 0.1666, 0.1666, 0.572], ["Ga", 0.3331, 0.5, 0.5717], ["Ga", 0.499, 0.8327, 0.5718], ["Ga", 0.4972, 0.3336, 0.5716], ["Ga", 0.6655, 0.6657, 0.5714], ["Ga", 0.834, 0.0001, 0.5712], ["Ga", 0.6665, 0.1664, 0.571], ["Ga", 0.8333, 0.5002, 0.571], ["Ga", 0.9996, 0.8333, 0.5719], ["Ga", 0.0006, 0.3342, 0.5716], ["N", 0.0, 0.5, 0.5571], ["N", 0.1667, 0.8333, 0.5571], ["N", 0.0, 0.0, 0.5571], ["N", 0.1667, 0.3333, 0.5571], ["N", 0.3333, 0.6667, 0.5571], ["N", 0.3333, 0.1667, 0.5571], ["N", 0.5, 0.5, 0.5571], ["N", 0.6667, 0.8333, 0.5571], ["N", 0.5, 0.0, 0.5571], ["N", 0.6667, 0.3333, 0.5571], ["N", 0.8333, 0.6667, 0.5571], ["N", 0.8333, 0.1667, 0.5571], ["Ga", 0.0, 0.5, 0.5132], ["Ga", 0.1667, 0.8333, 0.5132], ["Ga", 0.0, 0.0, 0.5132], ["Ga", 0.1667, 0.3333, 0.5132], ["Ga", 0.3333, 0.6667, 0.5132], ["Ga", 0.3333, 0.1667, 0.5132], ["Ga", 0.5, 0.5, 0.5132], ["Ga", 0.6667, 0.8333, 0.5132], ["Ga", 0.5, 0.0, 0.5132], ["Ga", 0.6667, 0.3333, 0.5132], ["Ga", 0.8333, 0.6667, 0.5132], ["Ga", 0.8333, 0.1667, 0.5132], ["N", 0.1667, 0.6667, 0.4988], ["N", 0.3333, 1.0, 0.4988], ["N", 0.1667, 0.1667, 0.4988], ["N", 0.3333, 0.5, 0.4988], ["N", 0.5, 0.8333, 0.4988], ["N", 0.5, 0.3333, 0.4988], ["N", 0.6667, 0.6667, 0.4988], ["N", 0.8333, 1.0, 0.4988], ["N", 0.6667, 0.1667, 0.4988], ["N", 0.8333, 0.5, 0.4988], ["N", 0.0, 0.8333, 0.4988], ["N", 1.0, 0.3333, 0.4988], ["Ga", 0.1667, 0.6667, 0.4549], ["Ga", 0.3333, 1.0, 0.4549], ["Ga", 0.1667, 0.1667, 0.4549], ["Ga", 0.3333, 0.5, 0.4549], ["Ga", 0.5, 0.8333, 0.4549], ["Ga", 0.5, 0.3333, 0.4549], ["Ga", 0.6667, 0.6667, 0.4549], ["Ga", 0.8333, 1.0, 0.4549], ["Ga", 0.6667, 0.1667, 0.4549], ["Ga", 0.8333, 0.5, 0.4549], ["Ga", 0.0, 0.8333, 0.4549], ["Ga", 1.0, 0.3333, 0.4549], ["N", 0.0, 0.5, 0.4405], ["N", 0.1667, 0.8333, 0.4405], ["N", 0.0, 0.0, 0.4405], ["N", 0.1667, 0.3333, 0.4405], ["N", 0.3333, 0.6667, 0.4405], ["N", 0.3333, 0.1667, 0.4405], ["N", 0.5, 0.5, 0.4405], ["N", 0.6667, 0.8333, 0.4405], ["N", 0.5, 0.0, 0.4405], ["N", 0.6667, 0.3333, 0.4405], ["N", 0.8333, 0.6667, 0.4405], ["N", 0.8333, 0.1667, 0.4405], ["Ga", 0.0, 0.5, 0.3966], ["Ga", 0.1667, 0.8333, 0.3966], ["Ga", 0.0, 0.0, 0.3966], ["Ga", 0.1667, 0.3333, 0.3966], ["Ga", 0.3333, 0.6667, 0.3966], ["Ga", 0.3333, 0.1667, 0.3966], ["Ga", 0.5, 0.5, 0.3966], ["Ga", 0.6667, 0.8333, 0.3966], ["Ga", 0.5, 0.0, 0.3966], ["Ga", 0.6667, 0.3333, 0.3966], ["Ga", 0.8333, 0.6667, 0.3966], ["Ga", 0.8333, 0.1667, 0.3966], ["N", 0.1667, 0.6667, 0.3822], ["N", 0.3333, 1.0, 0.3822], ["N", 0.1667, 0.1667, 0.3822], ["N", 0.3333, 0.5, 0.3822], ["N", 0.5, 0.8333, 0.3822], ["N", 0.5, 0.3333, 0.3822], ["N", 0.6667, 0.6667, 0.3822], ["N", 0.8333, 1.0, 0.3822], ["N", 0.6667, 0.1667, 0.3822], ["N", 0.8333, 0.5, 0.3822], ["N", 0.0, 0.8333, 0.3822], ["N", 1.0, 0.3333, 0.3822], ["H", 0.3333, 1.0, 0.3593], ["H", 0.1667, 0.1667, 0.3593], ["H", 0.3333, 0.5, 0.3593], ["H", 0.5, 0.8333, 0.3593], ["H", 0.6667, 0.6667, 0.3593], ["H", 0.6667, 0.1667, 0.3593], ["H", 0.8333, 0.5, 0.3593], ["H", 0.0, 0.8333, 0.3593], ["H", 1.0, 0.3333, 0.3593], ["Ga", 0.0018, 0.5028, 0.9985], ["Ga", 0.1658, 0.8316, 0.0008], ["Ga", 0.0015, 0.0001, 0.0011], ["Ga", 0.1722, 0.3338, 0.9992], ["Ga", 0.3342, 0.6661, 0.9992], ["Ga", 0.3338, 0.1669, 0.0009], ["Ga", 0.4992, 0.4962, 0.0018], ["Ga", 0.668, 0.8288, 0.0016], ["Ga", 0.4981, 0.9991, 0.0011], ["Ga", 0.669, 0.3319, 0.9999], ["Ga", 0.8367, 0.6644, 0.0022], ["Ga", 0.8322, 0.1639, 0.9998], ["N", 0.1673, 0.6662, 0.0143], ["N", 0.3314, 0.9991, 0.0147], ["N", 0.1694, 0.1687, 0.015], ["N", 0.3344, 0.5, 0.0147], ["N", 0.5005, 0.8323, 0.014], ["N", 0.502, 0.3306, 0.0148], ["N", 0.6677, 0.662, 0.0154], ["N", 0.8326, 0.9986, 0.0148], ["N", 0.6665, 0.1635, 0.0146], ["N", 0.8361, 0.4979, 0.015], ["N", 0.001, 0.8335, 0.0151], ["N", 0.0024, 0.334, 0.0124], ["Ga", 0.1666, 0.6662, 0.058], ["Ga", 0.333, 0.9999, 0.0585], ["Ga", 0.1674, 0.1675, 0.0585], ["Ga", 0.3331, 0.5, 0.0583], ["Ga", 0.4996, 0.8329, 0.0581], ["Ga", 0.5006, 0.3328, 0.0584], ["Ga", 0.6669, 0.666, 0.0588], ["Ga", 0.8332, 0.0002, 0.0584], ["Ga", 0.6669, 0.1663, 0.0582], ["Ga", 0.8341, 0.4994, 0.0584], ["Ga", 0.0004, 0.8337, 0.0587], ["Ga", 0.0007, 0.3338, 0.0573], ["N", 0.0, 0.5, 0.0727], ["N", 0.1667, 0.8333, 0.0727], ["N", 0.0, 0.0, 0.0727], ["N", 0.1667, 0.3333, 0.0727], ["N", 0.3333, 0.6667, 0.0727], ["N", 0.3333, 0.1667, 0.0727], ["N", 0.5, 0.5, 0.0727], ["N", 0.6667, 0.8333, 0.0727], ["N", 0.5, 0.0, 0.0727], ["N", 0.6667, 0.3333, 0.0727], ["N", 0.8333, 0.6667, 0.0727], ["N", 0.8333, 0.1667, 0.0727], ["Ga", 0.0, 0.5, 0.1166], ["Ga", 0.1667, 0.8333, 0.1166], ["Ga", 0.0, 0.0, 0.1166], ["Ga", 0.1667, 0.3333, 0.1166], ["Ga", 0.3333, 0.6667, 0.1166], ["Ga", 0.3333, 0.1667, 0.1166], ["Ga", 0.5, 0.5, 0.1166], ["Ga", 0.6667, 0.8333, 0.1166], ["Ga", 0.5, 0.0, 0.1166], ["Ga", 0.6667, 0.3333, 0.1166], ["Ga", 0.8333, 0.6667, 0.1166], ["Ga", 0.8333, 0.1667, 0.1166], ["N", 0.1667, 0.6667, 0.131], ["N", 0.3333, 1.0, 0.131], ["N", 0.1667, 0.1667, 0.131], ["N", 0.3333, 0.5, 0.131], ["N", 0.5, 0.8333, 0.131], ["N", 0.5, 0.3333, 0.131], ["N", 0.6667, 0.6667, 0.131], ["N", 0.8333, 1.0, 0.131], ["N", 0.6667, 0.1667, 0.131], ["N", 0.8333, 0.5, 0.131], ["N", 0.0, 0.8333, 0.131], ["N", 1.0, 0.3333, 0.131], ["Ga", 0.1667, 0.6667, 0.1749], ["Ga", 0.3333, 1.0, 0.1749], ["Ga", 0.1667, 0.1667, 0.1749], ["Ga", 0.3333, 0.5, 0.1749], ["Ga", 0.5, 0.8333, 0.1749], ["Ga", 0.5, 0.3333, 0.1749], ["Ga", 0.6667, 0.6667, 0.1749], ["Ga", 0.8333, 1.0, 0.1749], ["Ga", 0.6667, 0.1667, 0.1749], ["Ga", 0.8333, 0.5, 0.1749], ["Ga", 0.0, 0.8333, 0.1749], ["Ga", 1.0, 0.3333, 0.1749], ["N", 0.0, 0.5, 0.1892], ["N", 0.1667, 0.8333, 0.1892], ["N", 0.0, 0.0, 0.1892], ["N", 0.1667, 0.3333, 0.1892], ["N", 0.3333, 0.6667, 0.1892], ["N", 0.3333, 0.1667, 0.1892], ["N", 0.5, 0.5, 0.1892], ["N", 0.6667, 0.8333, 0.1892], ["N", 0.5, 0.0, 0.1892], ["N", 0.6667, 0.3333, 0.1892], ["N", 0.8333, 0.6667, 0.1892], ["N", 0.8333, 0.1667, 0.1892], ["Ga", 0.0, 0.5, 0.2332], ["Ga", 0.1667, 0.8333, 0.2332], ["Ga", 0.0, 0.0, 0.2332], ["Ga", 0.1667, 0.3333, 0.2332], ["Ga", 0.3333, 0.6667, 0.2332], ["Ga", 0.3333, 0.1667, 0.2332], ["Ga", 0.5, 0.5, 0.2332], ["Ga", 0.6667, 0.8333, 0.2332], ["Ga", 0.5, 0.0, 0.2332], ["Ga", 0.6667, 0.3333, 0.2332], ["Ga", 0.8333, 0.6667, 0.2332], ["Ga", 0.8333, 0.1667, 0.2332], ["N", 0.1667, 0.6667, 0.2475], ["N", 0.3333, 1.0, 0.2475], ["N", 0.1667, 0.1667, 0.2475], ["N", 0.3333, 0.5, 0.2475], ["N", 0.5, 0.8333, 0.2475], ["N", 0.5, 0.3333, 0.2475], ["N", 0.6667, 0.6667, 0.2475], ["N", 0.8333, 1.0, 0.2475], ["N", 0.6667, 0.1667, 0.2475], ["N", 0.8333, 0.5, 0.2475], ["N", 0.0, 0.8333, 0.2475], ["N", 1.0, 0.3333, 0.2475], ["H", 0.3333, 1.0, 0.2704], ["H", 0.1667, 0.1667, 0.2704], ["H", 0.3333, 0.5, 0.2704], ["H", 0.5, 0.8333, 0.2704], ["H", 0.6667, 0.6667, 0.2704], ["H", 0.6667, 0.1667, 0.2704], ["H", 0.8333, 0.5, 0.2704], ["H", 0.0, 0.8333, 0.2704], ["H", 1.0, 0.3333, 0.2704], ["O", 0.8324, 0.1618, 0.9575], ["O", 0.5506, 0.3901, 0.8535], ["O", 0.6906, 0.1777, 0.9027], ["O", 0.7904, 0.3834, 0.8427], ["O", 0.0086, 0.5205, 0.9558], ["Hf", 0.4344, 0.1133, 0.7622], ["O", 0.2177, 0.362, 0.7941], ["O", 0.2974, 0.6755, 0.7249], ["O", 0.3294, 0.1358, 0.673], ["O", 0.3397, 0.1692, 0.9584], ["O", 0.6537, 0.9083, 0.7266], ["O", 0.2688, 0.6306, 0.6699], ["La", 0.0518, 0.9225, 0.81], ["Hf", 0.5797, 0.8763, 0.8231], ["O", 0.5307, 0.4934, 0.7908], ["Hf", 0.0012, 0.1546, 0.9333], ["Hf", 0.2865, 0.8272, 0.801], ["O", 0.9793, 0.5259, 0.6708], ["O", 0.5726, 0.475, 0.9071], ["O", 0.0736, 0.7844, 0.7249], ["La", 0.9435, 0.1839, 0.8293], ["O", 0.4742, 0.9931, 0.9595], ["O", 0.0981, 0.3741, 0.731], ["Hf", 0.8093, 0.8502, 0.8793], ["O", 0.238, 0.159, 0.8367], ["Hf", 0.7169, 0.2771, 0.7983], ["Hf", 0.1529, 0.2466, 0.7543], ["O", 0.168, 0.1914, 0.9066], ["O", 0.9541, 0.515, 0.7281], ["Hf", 0.3004, 0.4926, 0.6975], ["O", 0.6447, 0.8422, 0.7836], ["O", 0.4579, 0.6912, 0.8463], ["O", 0.5023, 0.4839, 0.9601], ["O", 0.9415, 0.6571, 0.8486], ["O", 0.3182, 0.6496, 0.9587], ["Hf", 0.3681, 0.33, 0.9283], ["O", 0.1529, 0.6484, 0.9049], ["O", 0.2549, 0.9778, 0.7856], ["O", 0.9739, 0.0715, 0.7877], ["O", 0.5236, 0.0181, 0.6704], ["O", 0.6981, 0.8424, 0.6694], ["La", 0.6188, 0.9455, 0.927], ["Hf", 0.1876, 0.0655, 0.8757], ["Hf", 0.8895, 0.2985, 0.7396], ["O", 0.7896, 0.6315, 0.6708], ["O", 0.697, 0.1113, 0.8232], ["Hf", 0.8188, 0.9277, 0.7581], ["O", 0.3801, 0.162, 0.9015], ["O", 0.118, 0.0706, 0.7339], ["O", 0.4271, 0.9163, 0.8371], ["O", 0.6282, 0.34, 0.6676], ["O", 0.1606, 0.8363, 0.9586], ["O", 0.3524, 0.0201, 0.7217], ["Hf", 0.7586, 0.5222, 0.8692], ["O", 0.5277, 0.2827, 0.7314], ["Hf", 0.1641, 0.9829, 0.7012], ["Hf", 0.4037, 0.3234, 0.8155], ["Hf", 0.7967, 0.4648, 0.6937], ["O", 0.8414, 0.8432, 0.7193], ["La", 0.5502, 0.154, 0.8633], ["O", 0.663, 0.7992, 0.9607], ["O", 0.9138, 0.3093, 0.7854], ["O", 0.6128, 0.7381, 0.9035], ["O", 0.3379, 0.4851, 0.9068], ["O", 0.9005, 0.1189, 0.7343], ["O", 0.8745, 0.7896, 0.7755], ["O", 0.8439, 0.662, 0.9603], ["O", 0.8554, 0.4966, 0.9061], ["Hf", 0.5134, 0.1606, 0.6931], ["Hf", 0.0014, 0.6881, 0.9288], ["O", 0.5214, 0.6241, 0.7311], ["Hf", 0.3251, 0.9992, 0.935], ["Hf", 0.2694, 0.5283, 0.8213], ["Hf", 0.1399, 0.6703, 0.6989], ["O", 0.6999, 0.6631, 0.8559], ["O", 0.7337, 0.9351, 0.8504], ["Hf", 0.9178, 0.6534, 0.7556], ["O", 0.694, 0.3306, 0.96], ["O", 0.7266, 0.5554, 0.7275], ["Hf", 0.1914, 0.5121, 0.9297], ["O", 0.415, 0.9325, 0.8998], ["O", 0.3452, 0.2414, 0.7719], ["O", 0.852, 0.7231, 0.9065], ["O", 0.4871, 0.5437, 0.6734], ["O", 0.4495, 0.9287, 0.7716], ["O", 0.1924, 0.3385, 0.9565], ["O", 0.323, 0.369, 0.7282], ["Hf", 0.8471, 0.0149, 0.6925], ["O", 0.7478, 0.2728, 0.7073], ["O", 0.0082, 0.3357, 0.9161], ["Hf", 0.4983, 0.5582, 0.8725], ["Hf", 0.9789, 0.5409, 0.8217], ["O", 0.1883, 0.3441, 0.6707], ["Hf", 0.8224, 0.3268, 0.9307], ["Hf", 0.508, 0.4389, 0.7487], ["O", 0.0656, 0.4207, 0.8355], ["Hf", 0.2536, 0.8023, 0.8734], ["O", 0.0745, 0.7, 0.7887], ["O", 0.6587, 0.1836, 0.7602], ["O", 0.011, 0.0008, 0.6731], ["O", 0.1678, 0.8287, 0.6714], ["O", 0.3396, 0.4268, 0.8461], ["O", 0.9915, 0.98, 0.859], ["Hf", 0.672, 0.6451, 0.9377], ["O", 0.0117, 0.0269, 0.9613], ["O", 0.1521, 0.8854, 0.9038], ["O", 0.1979, 0.6718, 0.8358], ["O", 0.5126, 0.2114, 0.8077], ["Hf", 0.6742, 0.6867, 0.6973], ["O", 0.8476, 0.0059, 0.9086], ["O", 0.8252, 0.4924, 0.787], ["Hf", 0.4788, 0.7819, 0.7487], ["O", 0.8552, 0.1599, 0.6683], ["O", 0.3571, 0.6853, 0.7896], ["O", 0.206, 0.9176, 0.8479]]}, "structure_after_r2scan": {"lattice_angstrom": [[9.567, 5.524, 0.0], [-9.567, 5.524, 0.0], [0.0, 0.0, 44.554]], "sites_fractional": [["Ga", 0.9981, 0.503, 0.629], ["Ga", 0.1673, 0.834, 0.6293], ["Ga", 0.001, 0.001, 0.6302], ["Ga", 0.1659, 0.3339, 0.6304], ["Ga", 0.3245, 0.6629, 0.6296], ["Ga", 0.3304, 0.165, 0.6311], ["Ga", 0.4951, 0.5044, 0.6315], ["Ga", 0.6675, 0.8352, 0.628], ["Ga", 0.5009, 0.0001, 0.63], ["Ga", 0.6592, 0.3333, 0.6264], ["Ga", 0.8283, 0.6646, 0.6294], ["Ga", 0.8342, 0.1699, 0.6283], ["N", 0.1626, 0.6679, 0.6143], ["N", 0.3336, 0.0006, 0.6153], ["N", 0.1659, 0.1665, 0.6159], ["N", 0.3313, 0.5013, 0.615], ["N", 0.4965, 0.8304, 0.6163], ["N", 0.4913, 0.3356, 0.6156], ["N", 0.6632, 0.6656, 0.6151], ["N", 0.8351, 0.0013, 0.6145], ["N", 0.6664, 0.1687, 0.6146], ["N", 0.8298, 0.4996, 0.6147], ["N", 0.9974, 0.8318, 0.6163], ["N", 0.0018, 0.3384, 0.6154], ["Ga", 0.1663, 0.667, 0.5711], ["Ga", 0.3336, 0.0004, 0.5718], ["Ga", 0.1669, 0.1669, 0.572], ["Ga", 0.3334, 0.5001, 0.5717], ["Ga", 0.4991, 0.8328, 0.5719], ["Ga", 0.4974, 0.3338, 0.5717], ["Ga", 0.6657, 0.6658, 0.5715], ["Ga", 0.8342, 0.0002, 0.5712], ["Ga", 0.6667, 0.1665, 0.5711], ["Ga", 0.8335, 0.5003, 0.5711], ["Ga", 0.9997, 0.8333, 0.572], ["Ga", 0.001, 0.3344, 0.5717], ["N", 0.0, 0.5, 0.5571], ["N", 0.1667, 0.8333, 0.5571], ["N", 0.0, 0.0, 0.5571], ["N", 0.1667, 0.3333, 0.5571], ["N", 0.3333, 0.6667, 0.5571], ["N", 0.3333, 0.1667, 0.5571], ["N", 0.5, 0.5, 0.5571], ["N", 0.6667, 0.8333, 0.5571], ["N", 0.5, 0.0, 0.5571], ["N", 0.6667, 0.3333, 0.5571], ["N", 0.8333, 0.6667, 0.5571], ["N", 0.8333, 0.1667, 0.5571], ["Ga", 0.0, 0.5, 0.5132], ["Ga", 0.1667, 0.8333, 0.5132], ["Ga", 0.0, 0.0, 0.5132], ["Ga", 0.1667, 0.3333, 0.5132], ["Ga", 0.3333, 0.6667, 0.5132], ["Ga", 0.3333, 0.1667, 0.5132], ["Ga", 0.5, 0.5, 0.5132], ["Ga", 0.6667, 0.8333, 0.5132], ["Ga", 0.5, 0.0, 0.5132], ["Ga", 0.6667, 0.3333, 0.5132], ["Ga", 0.8333, 0.6667, 0.5132], ["Ga", 0.8333, 0.1667, 0.5132], ["N", 0.1667, 0.6667, 0.4988], ["N", 0.3333, 1.0, 0.4988], ["N", 0.1667, 0.1667, 0.4988], ["N", 0.3333, 0.5, 0.4988], ["N", 0.5, 0.8333, 0.4988], ["N", 0.5, 0.3333, 0.4988], ["N", 0.6667, 0.6667, 0.4988], ["N", 0.8333, 1.0, 0.4988], ["N", 0.6667, 0.1667, 0.4988], ["N", 0.8333, 0.5, 0.4988], ["N", 0.0, 0.8333, 0.4988], ["N", 1.0, 0.3333, 0.4988], ["Ga", 0.1667, 0.6667, 0.4549], ["Ga", 0.3333, 1.0, 0.4549], ["Ga", 0.1667, 0.1667, 0.4549], ["Ga", 0.3333, 0.5, 0.4549], ["Ga", 0.5, 0.8333, 0.4549], ["Ga", 0.5, 0.3333, 0.4549], ["Ga", 0.6667, 0.6667, 0.4549], ["Ga", 0.8333, 1.0, 0.4549], ["Ga", 0.6667, 0.1667, 0.4549], ["Ga", 0.8333, 0.5, 0.4549], ["Ga", 0.0, 0.8333, 0.4549], ["Ga", 1.0, 0.3333, 0.4549], ["N", 0.0, 0.5, 0.4405], ["N", 0.1667, 0.8333, 0.4405], ["N", 0.0, 0.0, 0.4405], ["N", 0.1667, 0.3333, 0.4405], ["N", 0.3333, 0.6667, 0.4405], ["N", 0.3333, 0.1667, 0.4405], ["N", 0.5, 0.5, 0.4405], ["N", 0.6667, 0.8333, 0.4405], ["N", 0.5, 0.0, 0.4405], ["N", 0.6667, 0.3333, 0.4405], ["N", 0.8333, 0.6667, 0.4405], ["N", 0.8333, 0.1667, 0.4405], ["Ga", 0.0, 0.5, 0.3966], ["Ga", 0.1667, 0.8333, 0.3966], ["Ga", 0.0, 0.0, 0.3966], ["Ga", 0.1667, 0.3333, 0.3966], ["Ga", 0.3333, 0.6667, 0.3966], ["Ga", 0.3333, 0.1667, 0.3966], ["Ga", 0.5, 0.5, 0.3966], ["Ga", 0.6667, 0.8333, 0.3966], ["Ga", 0.5, 0.0, 0.3966], ["Ga", 0.6667, 0.3333, 0.3966], ["Ga", 0.8333, 0.6667, 0.3966], ["Ga", 0.8333, 0.1667, 0.3966], ["N", 0.1667, 0.6667, 0.3822], ["N", 0.3333, 1.0, 0.3822], ["N", 0.1667, 0.1667, 0.3822], ["N", 0.3333, 0.5, 0.3822], ["N", 0.5, 0.8333, 0.3822], ["N", 0.5, 0.3333, 0.3822], ["N", 0.6667, 0.6667, 0.3822], ["N", 0.8333, 1.0, 0.3822], ["N", 0.6667, 0.1667, 0.3822], ["N", 0.8333, 0.5, 0.3822], ["N", 0.0, 0.8333, 0.3822], ["N", 1.0, 0.3333, 0.3822], ["H", 0.3333, 1.0, 0.3593], ["H", 0.1667, 0.1667, 0.3593], ["H", 0.3333, 0.5, 0.3593], ["H", 0.5, 0.8333, 0.3593], ["H", 0.6667, 0.6667, 0.3593], ["H", 0.6667, 0.1667, 0.3593], ["H", 0.8333, 0.5, 0.3593], ["H", 0.0, 0.8333, 0.3593], ["H", 1.0, 0.3333, 0.3593], ["Ga", 0.0035, 0.5037, 0.9984], ["Ga", 0.1671, 0.8325, 0.0007], ["Ga", 0.0025, 0.0009, 0.0005], ["Ga", 0.1734, 0.3347, 0.9991], ["Ga", 0.3355, 0.6668, 0.9992], ["Ga", 0.3351, 0.1677, 0.0009], ["Ga", 0.5007, 0.497, 0.0016], ["Ga", 0.6696, 0.8296, 0.0016], ["Ga", 0.4996, 0.0002, 0.0014], ["Ga", 0.6707, 0.3328, 0.9996], ["Ga", 0.8383, 0.665, 0.002], ["Ga", 0.834, 0.1649, 0.9997], ["N", 0.1688, 0.6672, 0.0143], ["N", 0.3327, 1.0, 0.0148], ["N", 0.1703, 0.1691, 0.0148], ["N", 0.336, 0.5006, 0.0146], ["N", 0.5021, 0.833, 0.0141], ["N", 0.5034, 0.3314, 0.0147], ["N", 0.6693, 0.6626, 0.0153], ["N", 0.8342, 0.9996, 0.0147], ["N", 0.6683, 0.1647, 0.0146], ["N", 0.8377, 0.4987, 0.0149], ["N", 0.0023, 0.8345, 0.0149], ["N", 0.0039, 0.3349, 0.0124], ["Ga", 0.1666, 0.6664, 0.058], ["Ga", 0.333, 0.0, 0.0585], ["Ga", 0.1673, 0.1675, 0.0583], ["Ga", 0.3332, 0.5, 0.0582], ["Ga", 0.4998, 0.833, 0.0581], ["Ga", 0.5008, 0.3329, 0.0583], ["Ga", 0.667, 0.6659, 0.0588], ["Ga", 0.8335, 0.0004, 0.0583], ["Ga", 0.6672, 0.1666, 0.0582], ["Ga", 0.8341, 0.4995, 0.0583], ["Ga", 0.0005, 0.8339, 0.0585], ["Ga", 0.0008, 0.334, 0.0573], ["N", 0.0, 0.5, 0.0727], ["N", 0.1667, 0.8333, 0.0727], ["N", 0.0, 0.0, 0.0727], ["N", 0.1667, 0.3333, 0.0727], ["N", 0.3333, 0.6667, 0.0727], ["N", 0.3333, 0.1667, 0.0727], ["N", 0.5, 0.5, 0.0727], ["N", 0.6667, 0.8333, 0.0727], ["N", 0.5, 0.0, 0.0727], ["N", 0.6667, 0.3333, 0.0727], ["N", 0.8333, 0.6667, 0.0727], ["N", 0.8333, 0.1667, 0.0727], ["Ga", 0.0, 0.5, 0.1166], ["Ga", 0.1667, 0.8333, 0.1166], ["Ga", 0.0, 0.0, 0.1166], ["Ga", 0.1667, 0.3333, 0.1166], ["Ga", 0.3333, 0.6667, 0.1166], ["Ga", 0.3333, 0.1667, 0.1166], ["Ga", 0.5, 0.5, 0.1166], ["Ga", 0.6667, 0.8333, 0.1166], ["Ga", 0.5, 0.0, 0.1166], ["Ga", 0.6667, 0.3333, 0.1166], ["Ga", 0.8333, 0.6667, 0.1166], ["Ga", 0.8333, 0.1667, 0.1166], ["N", 0.1667, 0.6667, 0.131], ["N", 0.3333, 1.0, 0.131], ["N", 0.1667, 0.1667, 0.131], ["N", 0.3333, 0.5, 0.131], ["N", 0.5, 0.8333, 0.131], ["N", 0.5, 0.3333, 0.131], ["N", 0.6667, 0.6667, 0.131], ["N", 0.8333, 1.0, 0.131], ["N", 0.6667, 0.1667, 0.131], ["N", 0.8333, 0.5, 0.131], ["N", 0.0, 0.8333, 0.131], ["N", 1.0, 0.3333, 0.131], ["Ga", 0.1667, 0.6667, 0.1749], ["Ga", 0.3333, 1.0, 0.1749], ["Ga", 0.1667, 0.1667, 0.1749], ["Ga", 0.3333, 0.5, 0.1749], ["Ga", 0.5, 0.8333, 0.1749], ["Ga", 0.5, 0.3333, 0.1749], ["Ga", 0.6667, 0.6667, 0.1749], ["Ga", 0.8333, 1.0, 0.1749], ["Ga", 0.6667, 0.1667, 0.1749], ["Ga", 0.8333, 0.5, 0.1749], ["Ga", 0.0, 0.8333, 0.1749], ["Ga", 1.0, 0.3333, 0.1749], ["N", 0.0, 0.5, 0.1892], ["N", 0.1667, 0.8333, 0.1892], ["N", 0.0, 0.0, 0.1892], ["N", 0.1667, 0.3333, 0.1892], ["N", 0.3333, 0.6667, 0.1892], ["N", 0.3333, 0.1667, 0.1892], ["N", 0.5, 0.5, 0.1892], ["N", 0.6667, 0.8333, 0.1892], ["N", 0.5, 0.0, 0.1892], ["N", 0.6667, 0.3333, 0.1892], ["N", 0.8333, 0.6667, 0.1892], ["N", 0.8333, 0.1667, 0.1892], ["Ga", 0.0, 0.5, 0.2332], ["Ga", 0.1667, 0.8333, 0.2332], ["Ga", 0.0, 0.0, 0.2332], ["Ga", 0.1667, 0.3333, 0.2332], ["Ga", 0.3333, 0.6667, 0.2332], ["Ga", 0.3333, 0.1667, 0.2332], ["Ga", 0.5, 0.5, 0.2332], ["Ga", 0.6667, 0.8333, 0.2332], ["Ga", 0.5, 0.0, 0.2332], ["Ga", 0.6667, 0.3333, 0.2332], ["Ga", 0.8333, 0.6667, 0.2332], ["Ga", 0.8333, 0.1667, 0.2332], ["N", 0.1667, 0.6667, 0.2475], ["N", 0.3333, 1.0, 0.2475], ["N", 0.1667, 0.1667, 0.2475], ["N", 0.3333, 0.5, 0.2475], ["N", 0.5, 0.8333, 0.2475], ["N", 0.5, 0.3333, 0.2475], ["N", 0.6667, 0.6667, 0.2475], ["N", 0.8333, 1.0, 0.2475], ["N", 0.6667, 0.1667, 0.2475], ["N", 0.8333, 0.5, 0.2475], ["N", 0.0, 0.8333, 0.2475], ["N", 1.0, 0.3333, 0.2475], ["H", 0.3333, 1.0, 0.2704], ["H", 0.1667, 0.1667, 0.2704], ["H", 0.3333, 0.5, 0.2704], ["H", 0.5, 0.8333, 0.2704], ["H", 0.6667, 0.6667, 0.2704], ["H", 0.6667, 0.1667, 0.2704], ["H", 0.8333, 0.5, 0.2704], ["H", 0.0, 0.8333, 0.2704], ["H", 1.0, 0.3333, 0.2704], ["O", 0.836, 0.1635, 0.9574], ["O", 0.55, 0.3903, 0.8538], ["O", 0.6965, 0.1813, 0.9026], ["O", 0.7931, 0.3898, 0.8425], ["O", 0.012, 0.521, 0.9559], ["Hf", 0.437, 0.1182, 0.7624], ["O", 0.2157, 0.364, 0.7943], ["O", 0.303, 0.6769, 0.7241], ["O", 0.3344, 0.1374, 0.6726], ["O", 0.3406, 0.1696, 0.9585], ["O", 0.6584, 0.9089, 0.7253], ["O", 0.2695, 0.6303, 0.6695], ["La", 0.0528, 0.9184, 0.8116], ["Hf", 0.5931, 0.8823, 0.8225], ["O", 0.5287, 0.4969, 0.7917], ["Hf", 0.0047, 0.1564, 0.9327], ["Hf", 0.2962, 0.8358, 0.8016], ["O", 0.9807, 0.5272, 0.6705], ["O", 0.5798, 0.4799, 0.9069], ["O", 0.0799, 0.7869, 0.725], ["La", 0.962, 0.1906, 0.8277], ["O", 0.4768, 0.9949, 0.9599], ["O", 0.1015, 0.3753, 0.7301], ["Hf", 0.8123, 0.8523, 0.8791], ["O", 0.2299, 0.163, 0.8363], ["Hf", 0.7233, 0.2773, 0.7986], ["Hf", 0.1577, 0.2496, 0.7543], ["O", 0.1739, 0.1946, 0.9067], ["O", 0.9594, 0.5176, 0.7276], ["Hf", 0.3048, 0.4947, 0.6975], ["O", 0.6482, 0.8457, 0.7822], ["O", 0.4695, 0.6974, 0.8457], ["O", 0.5065, 0.4865, 0.96], ["O", 0.9481, 0.6637, 0.8499], ["O", 0.3213, 0.6505, 0.9588], ["Hf", 0.3747, 0.3321, 0.9283], ["O", 0.1579, 0.6497, 0.9048], ["O", 0.2587, 0.9823, 0.7864], ["O", 0.9849, 0.0722, 0.7865], ["O", 0.5257, 0.02, 0.6701], ["O", 0.7044, 0.844, 0.669], ["La", 0.6238, 0.9494, 0.9278], ["Hf", 0.1973, 0.0715, 0.8758], ["Hf", 0.8944, 0.3005, 0.739], ["O", 0.792, 0.6323, 0.6707], ["O", 0.7047, 0.1137, 0.824], ["Hf", 0.8255, 0.929, 0.7579], ["O", 0.3877, 0.1662, 0.9019], ["O", 0.1256, 0.0787, 0.7323], ["O", 0.4394, 0.919, 0.8374], ["O", 0.6325, 0.3418, 0.6674], ["O", 0.1646, 0.8378, 0.9587], ["O", 0.3572, 0.0237, 0.7217], ["Hf", 0.7605, 0.5238, 0.8698], ["O", 0.5293, 0.2877, 0.731], ["Hf", 0.1695, 0.9848, 0.7009], ["Hf", 0.4058, 0.3247, 0.8161], ["Hf", 0.7993, 0.4674, 0.694], ["O", 0.8476, 0.8469, 0.7188], ["La", 0.5543, 0.1541, 0.8631], ["O", 0.6678, 0.802, 0.9608], ["O", 0.9142, 0.2988, 0.7843], ["O", 0.6164, 0.7431, 0.9033], ["O", 0.3425, 0.4864, 0.9069], ["O", 0.9029, 0.1202, 0.7341], ["O", 0.8797, 0.7906, 0.7751], ["O", 0.8465, 0.6621, 0.9602], ["O", 0.8607, 0.4997, 0.9063], ["Hf", 0.519, 0.1632, 0.6935], ["Hf", 0.0057, 0.6909, 0.9286], ["O", 0.5281, 0.6286, 0.7314], ["Hf", 0.329, 0.0006, 0.9352], ["Hf", 0.2754, 0.5346, 0.8206], ["Hf", 0.1429, 0.6707, 0.6988], ["O", 0.7031, 0.6632, 0.8563], ["O", 0.7635, 0.934, 0.8439], ["Hf", 0.9262, 0.6559, 0.7559], ["O", 0.696, 0.3317, 0.9597], ["O", 0.7332, 0.5595, 0.7279], ["Hf", 0.1952, 0.5129, 0.9298], ["O", 0.422, 0.9347, 0.9003], ["O", 0.3487, 0.2462, 0.7723], ["O", 0.8566, 0.7275, 0.9067], ["O", 0.4915, 0.547, 0.6733], ["O", 0.4523, 0.933, 0.7709], ["O", 0.1929, 0.3392, 0.9566], ["O", 0.329, 0.3764, 0.7289], ["Hf", 0.8518, 0.0174, 0.6924], ["O", 0.7502, 0.2745, 0.7073], ["O", 0.0122, 0.3377, 0.9159], ["Hf", 0.5011, 0.5607, 0.8723], ["Hf", 0.9843, 0.5485, 0.8226], ["O", 0.1939, 0.3466, 0.6705], ["Hf", 0.8271, 0.3295, 0.9307], ["Hf", 0.5133, 0.4447, 0.7495], ["O", 0.07, 0.4275, 0.8344], ["Hf", 0.2604, 0.8057, 0.8738], ["O", 0.0805, 0.7081, 0.7898], ["O", 0.657, 0.1873, 0.7603], ["O", 0.0154, 0.0026, 0.6725], ["O", 0.1698, 0.829, 0.6711], ["O", 0.3421, 0.4318, 0.8459], ["O", 0.0015, 0.9693, 0.8618], ["Hf", 0.6766, 0.6487, 0.9376], ["O", 0.0104, 0.0251, 0.9606], ["O", 0.1591, 0.8873, 0.9036], ["O", 0.2055, 0.6781, 0.8362], ["O", 0.5182, 0.2164, 0.808], ["Hf", 0.6786, 0.6899, 0.6976], ["O", 0.8501, 0.014, 0.9068], ["O", 0.8365, 0.4927, 0.7866], ["Hf", 0.484, 0.7873, 0.7482], ["O", 0.8578, 0.1609, 0.668], ["O", 0.3605, 0.689, 0.7888], ["O", 0.2278, 0.9326, 0.8481]]}, "definitions": "The barrier for holes is the channel's valence edge less the insulator's, and that for electrons is the insulator's conduction edge less the channel's. By our own rule, the glass's valence edge passes over one filled level for every 20 anions, which in oxides usually puts it 0.2 to 0.7 eV under the highest, and with nitrogen can put it further. Its conduction edge passes over up to as many empty levels that are spread over fewer than ten atoms.", "run_times": ["r²SCAN and HSE06 on the channel's crystal (4 atoms): 11 s on 16 vCPUs (Intel Xeon).", "melt, quench and vibrations of the glass with PET-MAD, 6 runs (106 atoms): 1,339 to 1,938 s each on 4 vCPUs (AMD EPYC).", "r²SCAN relaxation of the glass in the DFT code, 6 runs (106 atoms): 173 to 441 s each on 16 vCPUs (AMD EPYC, Intel Xeon).", "levels of the glass in the DFT code, once with HSE06 and twice with dielectric-dependent PBE0, 6 runs (106 atoms): 516 to 2,639 s each on 16 vCPUs (AMD EPYC, Intel Xeon).", "melt and quench of the insulator on the channel with PET-MAD, 10 runs (283 atoms): 720 to 1,614 s each on 16 vCPUs (AMD EPYC, Intel Xeon).", "r²SCAN relaxation of the stack in the DFT code, 10 runs (373 atoms): 406 to 977 s each on 16 vCPUs (AMD EPYC, Intel Xeon)."]}